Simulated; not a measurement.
{"formula": "Mg3MnI8", "space_group": "R-3m", "property": "effective masses", "method": {"name": "r²SCAN+U+rVV10 without spin–orbit coupling or phonons, as the bare bands' conductivity masses, averaged over each edge's carriers at 300 K", "program": "The DFT code and BoltzTraP2 26.3.1", "known_error": "We have no test on magnets, whose masses depend strongly on the functional and the U."}, "notes": ["A carrier's mass is the harmonic mean over directions.", "The distance to the next band is the least at one k-point, among the states within 0.1 eV of the edge.", "The masses are averaged over magnetic domains.", "Spin–orbit coupling on its heavy atoms can change the masses markedly.", "The moments are held in their order, which a real crystal may have lost at 300 K. Another order, even of nearly the same energy, can halve or double a heavy mass.", "These masses can depend strongly on the U, and with the same U two codes differed by a quarter in one of our tests. Real carriers in such a crystal may hop as small polarons, which are left out.", "The remaining notes are on the crystal's structure and ground state.", "In our tests on five chlorides and bromides, the gap in r²SCAN with a U was up to 1.5 eV too narrow.", "r²SCAN+U+rVV10 can choose the wrong magnetic order, or give one to a crystal that really has none."], "values": {"electron_mass_mₑ": 1.1, "electron_masses_by_direction_mₑ": {"in the ab plane": 0.83, "along c": 3.6}, "electron_density_of_states_mass_mₑ": 1.2, "effective_density_of_conduction_states_at_300_K_per_cm3": 3.4e+19, "distance_to_the_next_conduction_band_of_its_spin_eV": 0.02, "hole_mass_mₑ": 1.3, "hole_masses_by_direction_mₑ": {"in the ab plane": 1.2, "along c": 1.7}, "hole_density_of_states_mass_mₑ": 2.0, "effective_density_of_valence_states_at_300_K_per_cm3": 7e+19, "distance_to_the_next_valence_band_of_its_spin_eV": 0.2}, "structure": {"cell": {"a": 8.302, "c": 20.682}, "sites": [["Mg", "9d", 0.5, 0, 0.5], ["Mn", "3b", 0, 0, 0.5], ["I", "6c", 0, 0, 0.2474], ["I", "18h", 0.1666, 0.8334, 0.5807]], "relaxed_in": "r²SCAN+U+rVV10 (U = 1.7 eV on Mn)", "starting_structure": "a calculated one from the Alexandria database"}, "ground_state": {"method": "r²SCAN+U+rVV10", "program": "dft", "energy_above_hull_meV_per_atom": 1, "magnetic_order": "antiferromagnetic"}, "notes_on_the_results": {"notes": ["The magnetic cell is twice as large as the crystal's primitive cell. That folds the bands, so the next band can be the same one, brought from another wavevector.", "The remaining notes are on the crystal's structure and ground state.", "The crystal's relaxation began in space group C2/m with 12 atoms in the primitive cell, and ended within 0.03 Å of the higher symmetry of space group R-3m.", "The spins lie 8.3 Å or more apart and hardly couple, so they would be paramagnetic at all but the lowest temperatures."]}, "run_times": {"this_property": ["r²SCAN+U+rVV10 single point with band energies, 6 runs (24 atoms, 60 k-points, spin-polarised): from 57 s (bands at 25 k-points) to 8.2 min (bands at 320 k-points) on 16 vCPUs, summing to 23 min.", "BoltzTraP2, band interpolation and Boltzmann transport (24 atoms, 22 bands, 453 irreducible k-points): 14 s on 4 vCPUs (AMD EPYC).", "Together these used 6.0 vCPU-hours."]}}